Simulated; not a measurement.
{"formula": "Bi2MnTe4", "space_group": "R-3m", "property": "the electronic and static permittivities, Born charges and optical vibrations at Γ", "method": {"name": "the dielectric response, starting from the crystal as relaxed in BLYP", "program": "our DFT code", "in_general": "Perturbation theory gives the electronic permittivity and, except in most magnets, the Born charges. Where it can't take the ground state's functional, another stands in. Harmonic vibrations give the ions' part. Against measurements, r²SCAN's electronic permittivity was typically 5% off (HSE06's 2%), at worst 31% high or 66% low, and the top frequency 3%. Across 120 crystals, r²SCAN's static permittivity was typically 4% off below 20, and 21% above. Our DFT code gives the electrons' response and force constants. A repeat uses VASP. Our own scripts take slopes where runs give only forces or Berry phases, impose symmetry and sum rules, find the modes, and apply Gonze and Lee's formulas."}, "caution": "Some of these results are doubtful; see the notes after them.", "values": {"electronic_permittivity": null, "static_permittivity": null, "refractive_index": null, "birefringence": null, "lowest_optical_vibration_at_Γ_in_cm⁻¹": null, "highest_vibration_at_Γ_without_the_longitudinal_shift_in_cm⁻¹": null, "highest_vibration_at_Γ_with_the_longitudinal_shift_in_cm⁻¹": null}, "structure": {"cell": {"a": 4.464, "c": 59.834}, "sites": [["Bi", "6c", 0, 0, 0.3966], ["Mn", "3a", 0, 0, 0], ["Te", "6c", 0, 0, 0.0922], ["Te", "6c", 0, 0, 0.3073]], "relaxed_in": "BLYP", "starting_structure": "a measured one from the Crystallography Open Database"}, "notes_on_the_results": {"notes": ["Permittivity: no result. The response to a field would need more k-points than we allow for this cell."], "on_the_method": {"caveats": ["Its layers, chains or molecules are all but unbound in this functional, so its volume probably depends on where the relaxation stopped."]}}, "run_times": {"this_calculation": ["Our DFT code, BLYP DFPT Γ-point phonons, permittivity and Born charges with their ground state (14 atoms, 75 k-points, 384-point k-mesh for the field's response in a reduced basis, spin-polarised): 74 min on 32 vCPUs (Intel Xeon).", "Our DFT code, BLYP DFPT permittivity and Born charges with their ground state (14 atoms, 320 k-points, spin-polarised): 34 min on 32 vCPUs (AMD EPYC).", "Together these used 57 vCPU-hours."]}}